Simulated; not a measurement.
{"formula": "Cs8Sb2Te", "space_group": "Immm", "property": "refractive index and optical absorption", "method": {"name": "r²SCAN+rVV10 by independent particles, moved to HSE06's gap, without excitons, local fields, phonons or spin–orbit coupling", "program": "dft", "known_error": "In our tests on 54 crystals with direct gaps over 1.2 eV, it missed the refractive index measured below the gap by 3% on average, while Abbe numbers were about a quarter too high, and absorption near the edge was often only half the measured."}, "notes": ["If p, d or f levels of Sb and Te form a band edge, spin–orbit coupling mixes them, which can brighten a weak or forbidden transition, though not one that parity forbids, and can shrink the spread between polarisations.", "The onsets share the error of HSE06's gap. In our tests on 150 semiconductors to which it gave 1 to 4 eV, HSE06 missed the measured gap by 0.3 eV on average, and was up to about 1 eV too narrow in ionic ones.", "The remaining notes are on the crystal's structure and ground state.", "Without spin–orbit coupling, a narrow gap in r²SCAN+rVV10 of a compound of Sb, Te, Hg or Tl can be too wide as well as too narrow."], "caution": "Some of these results are doubtful; see the notes after them.", "values": {"refractive_index_at_long_wavelengths": 2.43, "electronic_permittivity": 5.93, "refractive_index_at_589_nm": 3.13, "refractive_index_at_589_nm_by_polarisation": {"along a": 3.0, "along b": 2.85, "along c": 3.53}, "birefringence_at_long_wavelengths": 0.05, "birefringence_at_589_nm": 0.682, "abbe_number": null, "onset_of_direct_absorption_at_1_per_μm_eV": 1.57, "onset_above_band_gap_eV": 0.47, "onset_of_direct_absorption_at_10_per_μm_eV": 2.1, "direct_absorption_at_589_nm_per_μm": 10, "efficiency_of_an_ideal_solar_cell_0.5_μm_thick_by_direct_absorption_percent": 20.7}, "structure": {"cell": {"a": 6.312, "b": 9.122, "c": 18.987}, "sites": [["Cs", "4g", 0, 0.2759, 0], ["Cs", "4i", 0, 0, 0.1774], ["Cs", "8l", 0, 0.2332, 0.3476], ["Sb", "4j", 0.5, 0, 0.3184], ["Te", "2b", 0, 0.5, 0.5]], "relaxed_in": "r²SCAN+rVV10", "starting_structure": "a calculated one from the Alexandria database"}, "ground_state": {"method": "r²SCAN+rVV10", "program": "dft", "energy_above_hull_meV_per_atom": 5, "magnetic_order": "none"}, "notes_on_the_results": {"notes": ["Every transition is moved up by 0.36 eV, which makes the least direct gap 1.39 eV, as in HSE06. The band gap in HSE06 is 1.10 eV, and without phonons nothing is absorbed between the two.", "The transition across r²SCAN+rVV10's least direct gap, at Γ, is weak: its Kane energy 2|p|²/m is 0.39 eV, as a mean over polarisations (1.2 along a, 0.00 along b and 0.00 along c). The first transition at that point whose mean Kane energy is 1 eV or more lies 0.30 eV higher.", "Some polarisation reaches 1 per μm at 1.43 eV, and at 1.59 eV all of them do, a spread of 0.16 eV. By axis, it is first reached at 1.43 eV along a, 1.59 eV along b and 1.59 eV along c.", "Up to 8 eV, the mean ε₂, smoothed by 0.1 eV, has a peak of 7.8 at 2.9 eV.", "Light of 589 nm lies above the direct gap, so the index there is the real part of a complex one, which we haven't tested and which can change fast with the wavelength. The mean index rises by 0.1909 from 656 to 486 nm, for an Abbe number of 11.2, which doesn't count, since the crystal absorbs at or near those wavelengths.", "Sunlight (AM1.5G) offers 44.2 mA/cm² above the band gap of 1.10 eV, of which a film 500 nm thick on a mirror, with no reflection at its front, absorbs 28.2 by direct transitions. With only the radiative loss of a perfect absorber with that gap, a film's efficiency would be 20.7%.", "Spin–orbit coupling, which is left out, narrows the least direct gap by 0.10 eV, and may move the onsets by as much."]}, "run_times": {"this_property": ["HSE06 single point with band energies (11 atoms, 36 k-points, bands at 4 k-points): 22 s on 32 vCPUs (Intel Xeon).", "r²SCAN+rVV10 single point with independent-particle optics (11 atoms, 64 k-points, 32-point k-mesh for the optics, 148 bands, k·p interpolation between the k-points): 2.1 min on 4 vCPUs (Intel Xeon).", "r²SCAN+rVV10 single point with independent-particle optics (11 atoms, 64 k-points, 1 k-point for the optics, 22 empty bands): 74 s on 4 vCPUs (Intel Xeon).", "Together these used 25 vCPU-minutes."]}}